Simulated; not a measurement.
{"step": "Si–Cl + H₂O → Si–OH + HCl", "site": "a dangling bond on Si, backed by two N and one O", "place": "1.9 Å into the amorphous Si₄O₅N₂ from interface 1, Si(001) under Si₄O₅N₂", "stack": "Si₄O₅N₂ on Si(001)", "series": ["water at one passivated site (at H150, a dangling bond on Si, backed by two N and one O) in a stack of Si₄O₅N₂ on Si(001), by the passivant", "the step X–Cl + H₂O → X–OH + HCl (X is the site's own atom), at the dangling bonds in a stack of Si₄O₅N₂ on Si(001)"], "model": "The clean cell has 236 atoms and is 11.5 × 11.5 Å in the plane. It repeats 18 Å of Si and 11 Å of amorphous Si₄O₅N₂, with no vacuum. In the plane the Si has r²SCAN's lattice constant (a = 5.444 Å). The film is one small, fully bonded network of about 2.4 g/cm³, which stands in for the glass. The channel's atoms with one, two and three bonds to O or N number 4, 4 and 1 at interface 1, and 4, 5 and 3 at interface 2. The cell is one of 48 networks that were annealed by switching bonds under a model of springs, with six H atoms on chosen sorts of site. The learned potential PET-MAD relaxed the lowest, and r²SCAN chose among eight for a low energy, a clean gap, a small field in the channel and a usual density. The cell was aged until 47 anneals and pushes with PET-MAD proposed nothing that r²SCAN put 0.01 eV lower. r²SCAN then relaxed its atoms and its period. A real interface has many local structures, and this is only one.", "method": "Plane-wave PAW DFT in our DFT code, with waves that fade out about a cutoff of 510 eV and end at 561, the one k-point (¼, ¼, ¼) and 0.01 eV of Gaussian smearing. A model of springs sketched routes for this step, with its possible partners and the sides from which they meet. PET-MAD and another learned potential followed those, and proposed 7 routes. The meta-GGA r²SCAN took a single point at each one's top, and relaxed the ends of the lowest 5, with all atoms free in a fixed lattice. It ran a climbing-image nudged elastic band of five inner images on 3 of them, and the one with about the lowest top is given, with a preference for the named bonds and for low ends. The screened hybrid HSE06 then relaxed that route's ends and band again. The values in the double range-separated hybrid HISS are single points on HSE06's structures. The values in r²SCAN+rVV10 and the GGA RPBE are single points on r²SCAN's structures. The periodic images of each stage's fitted dipole are removed by this study's own model of layered dielectrics. Every functional's start, top and end were solved with a search for lower electronic states. This is one step at one site of one model, and another mechanism can be lower. The energies have no vibrations, tunnelling or temperature.", "known_errors": "Against 10 measured activation energies of H₂'s reaction with dangling bonds and of the H's loss, with zero-point terms, HSE06 was 0.35 eV off on average (16% of their size). That missed our marks, but beat predicting no change between like cases. The others' mean misses were: HISS 0.36 eV (17%), r²SCAN 0.39 eV (18%). At the Si and Ge of a channel, its barriers counted from H₂ in the gas were on average 0.33 eV too low (21%), and its energies to free an H atom 0.48 eV too high (18%). Some of the measured barriers count from H₂ dissolved in the oxide, which could move that first error by 0.1 eV (6%) either way. Those are all in Si, SiGe, SiC or SiO₂, and no other material's, passivant's or step's energy was checked. In 162 cases drawn at random, a wider search from another seed found a top over 0.1 eV lower in r²SCAN for 11, by up to 1.05 eV (65% of its barrier). In 124 cases, VASP's r²SCAN barrier on the same structures differed by 0.01 eV on average (0.9%). A site alone was relaxed once from the clean stack's structure, with no search for lower forms. ", "notes": ["In HSE06 the path passes a well of at least 0.24 eV, so it is more than one step, and only one of its tops was climbed.", "In r²SCAN the path passes a well of at least 0.26 eV, so it is more than one step, and only one of its tops was climbed."], "conventions": "The reaction energy is the end's less the start's. Each is this route's own local minimum, with the reactants or the products side by side, and their lowest form can lie well under it. Atoms keep their numbers in the clean stack, but for added ones and the site's own H, which follow those, and z runs across the layers. Each near atom is given in one periodic image, so a bond may cross the cell's edge. An IAO charge is an atom's charge in our DFT code's intrinsic atomic orbitals.", "bonds_in_HSE06": {"broken": ["Si149–Cl237", "O238–H240"], "formed": ["Si149–O238", "Cl237–H240"]}, "barrier_eV": {"HSE06": 1.77, "HISS": 1.84, "r²SCAN": 1.71, "r²SCAN+rVV10": 1.68, "RPBE": 1.77}, "reverse_barrier_eV": {"HSE06": 2.11, "HISS": 2.24, "r²SCAN": 2.1, "r²SCAN+rVV10": 2.07, "RPBE": 1.96}, "reaction_energy_eV": {"HSE06": -0.33, "HISS": -0.4, "r²SCAN": -0.39, "r²SCAN+rVV10": -0.39, "RPBE": -0.2}, "eV over the neutral passivated site alone and H₂O in the gas": {"start": {"HSE06": -0.16, "HISS": -0.21, "r²SCAN": -0.34, "r²SCAN+rVV10": -0.53, "RPBE": 0.19}, "top": {"HSE06": 1.62, "HISS": 1.63, "r²SCAN": 1.38, "r²SCAN+rVV10": 1.15, "RPBE": 1.96}, "end": {"HSE06": -0.49, "HISS": -0.61, "r²SCAN": -0.73, "r²SCAN+rVV10": -0.92, "RPBE": -0.01}}, "agreement_of_the_functionals": {"spread_of_the_barrier": "0.16 eV, or 9% of HSE06's barrier", "all_give_the_reaction_energy_one_sign": true}, "paths": {"HSE06": {"distance_along_it_angstrom": [0.0, 2.86, 5.9, 7.39, 10.9, 13.98, 17.45], "uncorrected_energy_eV": [0.0, 0.42, 0.17, 0.21, 0.63, 1.77, -0.33], "lengths_angstrom": {"Si149–Cl237": [2.04, 2.04, 2.05, 2.04, 2.04, 2.16, 4.33], "Si149–O238": [5.17, 4.81, 5.0, 5.13, 4.62, 2.52, 1.64], "Cl237–H240": [2.89, 2.22, 2.88, 3.71, 2.36, 2.18, 1.31], "O238–H240": [0.96, 0.96, 0.96, 0.97, 0.96, 0.96, 1.68]}}, "r²SCAN": {"distance_along_it_angstrom": [0.0, 3.05, 5.91, 8.15, 11.21, 13.25, 15.29], "uncorrected_energy_eV": [0.0, 0.49, 0.23, 0.54, 1.71, 0.42, -0.39], "lengths_angstrom": {"Si149–Cl237": [2.04, 2.04, 2.06, 2.06, 2.17, 3.38, 4.3], "Si149–O238": [5.14, 4.71, 4.96, 4.59, 2.52, 1.67, 1.64], "Cl237–H240": [2.85, 2.23, 2.86, 2.46, 2.21, 1.42, 1.32], "O238–H240": [0.96, 0.96, 0.96, 0.96, 0.96, 1.33, 1.65]}}}, "hydrogen's_vibrations_in_r²SCAN": {"moving_atoms_with_all_others_held": ["H240"], "harmonic_modes_per_cm": {"start": [303, 1143, 3700], "top": [628, 1116, 3658], "end": [551, 693, 2340]}, "note": "The top's unstable mode needs atoms that are held here, so it isn't among these, and the top's zero-point term keeps a mode too many.", "zero_point_energy_to_add_eV": {"barrier": {"H": 0.016, "D": 0.011}, "reverse_barrier": {"H": 0.113, "D": 0.08}, "reaction_energy": {"H": -0.097, "D": -0.069}}}, "rates": {"about": "Estimates as (kT/h) exp(−barrier/kT), with any zero-point term above, and with no entropy or tunnelling. They are for atoms that already lie as at that end, so the supply of a reactant isn't in them. A barrier under 0.15 eV has none, nor has a path with no top between its ends, or an end that is held or that lies over a dip. The isotope ratio is from the harmonic partition functions of the modes above. An error of 0.1 eV is a factor of 18 at 125 °C, and of 6 at 400 °C.", "forward at 125 °C": {"log10_per_second": {"HSE06": -9.7, "HISS": -10.6, "r²SCAN": -8.9, "r²SCAN+rVV10": -8.5, "RPBE": -9.7}, "spread_in_decades": 2.1, "rate_over_that_with_D_for_every_moving_H": 1.0}, "forward at 400 °C": {"log10_per_second": {"HSE06": -0.2, "HISS": -0.7, "r²SCAN": 0.2, "r²SCAN+rVV10": 0.4, "RPBE": -0.2}, "spread_in_decades": 1.1, "rate_over_that_with_D_for_every_moving_H": 1.0}, "reverse at 125 °C": {"log10_per_second": {"HSE06": -15.2, "HISS": -16.9, "r²SCAN": -15.1, "r²SCAN+rVV10": -14.7, "RPBE": -13.3}, "spread_in_decades": 3.6, "rate_over_that_with_D_for_every_moving_H": 0.4}, "reverse at 400 °C": {"log10_per_second": {"HSE06": -3.5, "HISS": -4.5, "r²SCAN": -3.4, "r²SCAN+rVV10": -3.2, "RPBE": -2.4}, "spread_in_decades": 2.1, "rate_over_that_with_D_for_every_moving_H": 0.6}}, "electrons_in_HSE06": {"gap of Si, eV": 1.13, "start": {"iao_charges": {"Cl237": -0.29, "O238": -0.76, "H239": 0.4, "H240": 0.4, "Si149": 1.5}}, "top": {"iao_charges": {"Cl237": -0.31, "O238": -0.75, "H239": 0.38, "H240": 0.39, "Si149": 1.49}}, "end": {"iao_charges": {"Cl237": -0.26, "O238": -0.8, "H239": 0.42, "H240": 0.25, "Si149": 1.67}}}, "ends_in_HSE06": {"start": [{"atom": "Cl237", "bonds_angstrom": {"Si149": 2.039}}, {"atom": "O238", "bonds_angstrom": {"H240": 0.959, "H239": 0.96}, "bond_angles_degrees": [105.2]}, {"atom": "H239", "bonds_angstrom": {"O238": 0.96}}, {"atom": "H240", "bonds_angstrom": {"O238": 0.959}}, {"atom": "Si149", "bonds_angstrom": {"O197": 1.606, "N126": 1.732, "N128": 1.758, "Cl237": 2.039}, "bond_angles_degrees": [99.5, 105.6, 106.1, 106.7, 119.1, 120.8]}], "end": [{"atom": "Cl237", "bonds_angstrom": {"H240": 1.313}}, {"atom": "O238", "bonds_angstrom": {"H239": 0.962, "Si149": 1.64}, "bond_angles_degrees": [115.9]}, {"atom": "H239", "bonds_angstrom": {"O238": 0.962}}, {"atom": "H240", "bonds_angstrom": {"Cl237": 1.313}}, {"atom": "Si149", "bonds_angstrom": {"O197": 1.612, "O238": 1.64, "N126": 1.728, "N128": 1.758}, "bond_angles_degrees": [102.6, 106.7, 107.6, 108.5, 111.3, 120.0]}]}, "near_atoms_in_HSE06_angstrom": {"start": {"H240": [-1.2, -1.68, 1.3], "O238": [-1.34, -1.05, 2.01], "H239": [-1.15, -0.19, 1.62], "Cl237": [1.09, -0.33, 0.15], "Si149": [2.67, 0.37, -0.93], "O197": [2.0, 0.41, -2.39], "O223": [-1.11, 2.05, -1.14], "O190": [1.13, 0.82, 2.76], "O206": [-3.14, 0.47, -0.02], "O215": [0.87, 3.08, 0.13], "Si160": [-0.1, 3.32, -1.14], "N126": [3.25, 1.98, -0.63], "O191": [-3.21, -2.35, 0.22], "Si175": [2.47, 3.09, 0.41], "Si111": [1.31, 0.15, -3.86], "Si161": [2.72, 1.18, 2.66], "O196": [3.58, 0.07, 1.87], "Si176": [-4.07, -0.93, 0.12], "O194": [-1.28, 1.45, 3.69], "Si170": [0.2, 0.88, 4.07], "N128": [4.0, -0.72, -0.58], "O218": [2.78, 2.63, 1.94], "N132": [-1.05, -4.11, -0.12], "Si180": [-2.61, -3.62, -0.7], "O217": [0.11, -0.59, 4.76], "Si179": [4.51, -0.97, 1.05], "H144": [-2.88, -1.16, 3.0], "H146": [2.54, -2.23, 3.67], "Si147": [-0.64, -5.05, 1.37], "N143": [-3.67, -1.11, 3.65], "Si165": [4.83, 2.29, -1.27], "O186": [-0.55, -4.62, 2.94], "Si178": [5.2, -0.63, -1.76], "N131": [5.21, 1.0, -2.3]}, "top, those over 0.1 Å from the start": {"H240": [0.0, 0.0, 0.0], "O238": [0.36, 0.86, 0.21], "H239": [0.45, 0.84, 1.18], "Cl237": [1.59, -1.47, 0.26], "Si149": [2.57, 0.16, -0.76], "O197": [1.77, 0.23, -2.16], "O223": [-1.18, 2.17, -1.33], "O190": [1.16, 0.71, 2.75], "O215": [0.83, 3.27, 0.1], "N126": [3.14, 1.85, -0.56], "Si111": [1.26, 0.11, -3.73], "N128": [4.11, -0.71, -0.55], "O218": [2.68, 2.61, 1.95], "H144": [-3.23, -1.92, 3.05], "Si165": [4.73, 2.25, -1.22]}, "end, those over 0.1 Å from the start": {"H240": [1.03, -1.24, 1.07], "O238": [1.47, 0.12, 0.18], "H239": [0.66, 0.62, 0.07], "Cl237": [0.6, -2.19, 1.87], "O197": [1.88, 0.38, -2.31], "H144": [-3.18, -1.81, 3.01], "H146": [2.48, -2.14, 3.63]}}, "other_routes_in_r²SCAN": ["Its top lies 0.01 eV under the given one's, and in it Si169–O238 also breaks.", "Its top lies 0.00 eV over the given one's."], "run_times": ["r²SCAN relaxation in our DFT code (236 atoms): 60 s on 16 vCPUs (AMD EPYC).", "r²SCAN single point with a search for lower states in our DFT code, 5 runs (236 to 239 atoms): 93 to 205 s each on 16 vCPUs (AMD EPYC, Intel Xeon, Intel Xeon 6975P-C).", "sketches of the reaction's routes from a model of springs: 5 s on 2 vCPUs (AMD EPYC).", "searches for saddles and their ends with a learned potential, and not DFT (239 atoms): 108 s on one shared H100.", "r²SCAN single point in our DFT code, 7 runs (239 atoms): 34 to 108 s each on 16 vCPUs (AMD EPYC, Intel Xeon).", "r²SCAN relaxation of a reaction's end in our DFT code, 11 runs (236 to 239 atoms): 88 to 288 s each on 16 vCPUs (AMD EPYC, Intel Xeon).", "search of the reaction's routes with the learned potential PET-MAD (239 atoms): 1,415 s on 16 vCPUs (AMD EPYC).", "r²SCAN elastic band in our DFT code, 3 runs (239 atoms): 1,177 to 4,601 s each on 16 vCPUs (AMD EPYC, Intel Xeon, Intel Xeon Platinum 8488C).", "HSE06 relaxation in our DFT code (236 atoms): 245 s on 16 vCPUs (AMD EPYC).", "HSE06 single point with a search for lower states in our DFT code, 2 runs (236 atoms): 28 to 29 s each on one H200.", "HSE06 relaxation of a reaction's end in our DFT code (239 atoms): 531 s on 16 vCPUs (AMD EPYC 9755).", "HSE06 relaxation of a reaction's end in our DFT code (239 atoms): 14 s on one H100.", "HSE06 elastic band in our DFT code (239 atoms): 148 s on one H100.", "HSE06 single point with a search for lower states in our DFT code, 3 runs (239 atoms): 33 to 47 s each on one H100.", "HSE06 relaxation of a reaction's end in our DFT code (236 atoms): 13 s on one H200.", "HISS single point with a search for lower states in our DFT code, 2 runs (239 atoms): 681 to 1,158 s each on 32 vCPUs (AMD EPYC, Intel Xeon).", "HISS single point with a search for lower states in our DFT code, 2 runs (236 atoms): 44 to 48 s each on one H200.", "HISS single point with a search for lower states in our DFT code (239 atoms): 59 s on one H100.", "RPBE single point with a search for lower states in our DFT code, 5 runs (236 to 239 atoms): 75 to 116 s each on 16 vCPUs (AMD EPYC, Intel Xeon, Intel Xeon 6975P-C).", "r²SCAN+rVV10 single point with a search for lower states in our DFT code, 5 runs (236 to 239 atoms): 84 to 316 s each on 16 vCPUs (AMD EPYC, Intel Xeon).", "r²SCAN displacements of hydrogen in our DFT code, 3 runs (239 atoms): 160 to 333 s each on 16 vCPUs (AMD EPYC, Intel Xeon, Intel Xeon 6975P-C)."]}